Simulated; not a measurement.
{"formula": "(O2)FeF6", "space_group": "P-1", "property": "band gap", "method": {"name": "HSE06, without phonons or spin–orbit coupling", "program": "dft", "known_error": "In our tests on 44 magnetic insulators of 3d metals, HSE06 missed the measured gap, mostly an edge of absorption, by 0.7 eV on average, and was usually too wide."}, "notes": ["Whether the gap is direct is judged in the zone of the magnetic cell, which is twice as large as the crystal's primitive cell and folds its bands.", "Excitations within a partly filled d shell can absorb light far below this gap.", "The remaining notes are on the crystal's structure and ground state.", "r²SCAN+rVV10 can choose the wrong magnetic order, or give one to a crystal that really has none."], "caution": "The crystal's structure or ground state is in some doubt; see the notes after the results.", "structure": {"cell": {"a": 4.883, "b": 4.933, "c": 4.816, "alpha": 73.91, "beta": 97.71, "gamma": 77.62}, "sites": [["Fe", "1a", 0, 0, 0], ["O", "2i", 0.4841, 0.4155, 0.4443], ["F", "2i", 0.0809, 0.2001, 0.6788], ["F", "2i", 0.3047, 0.0361, 0.2104], ["F", "2i", 0.2091, 0.6743, 0.9726]], "relaxed_in": "r²SCAN+rVV10", "starting_structure": "a calculated one, made by putting other elements into a structure from the Materials Project or the Crystallography Open Database and relaxing it with the learned potential PET-OMat"}, "values": {"band_gap_eV": 2.74, "gap_type": "direct", "least_direct_gap_eV": 2.74}, "ground_state": {"method": "r²SCAN+rVV10", "program": "dft", "energy_above_hull_meV_per_atom": 0, "band_gap_eV": 1.17, "magnetic_order": "antiferromagnetic"}, "notes_on_the_results": {"notes": ["The remaining notes are on the crystal's structure and ground state.", "The crystal's relaxation moved far from the starting structure."]}, "run_times": {"this_property": ["HSE06 single point with band energies (18 atoms, 40 k-points, bands at 6 k-points, spin-polarised): 2.2 min on 16 vCPUs (Intel Xeon).", "PBEsol+U single point (18 atoms, 12 k-points, spin-polarised): 8 s on 4 vCPUs (Intel Xeon).", "PBEsol+U single point (18 atoms, 12 k-points, spin-polarised): 6 s on 16 vCPUs (Intel Xeon).", "HSE06 single point with band energies, 2 runs (18 atoms, 40 k-points, bands at 6 k-points, spin-polarised): 9.5 to 11 min each on 16 vCPUs (Intel Xeon).", "PBEsol+U search for the lowest filling of the orbitals (18 atoms, 12 k-points, spin-polarised, light settings): 11 s on 4 vCPUs (Intel Xeon).", "Together these used 6.0 vCPU-hours."]}}